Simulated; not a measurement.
{"formula": "Cs2Ni2PdS4", "space_group": "Fmmm", "property": "spin–orbit splittings at the band edges", "method": {"name": "r²SCAN with spin–orbit coupling", "program": "dft", "known_error": "In our tests on 11 semiconductors with no atom heavier than tellurium, r²SCAN's split-off energies were typically 5% under the measured ones (in Carrier and Wei, arXiv:cond-mat/0403409), while its gaps are usually too narrow, and its spin splittings have had only one test against measurement (Sakano et al., arXiv:1205.3005)."}, "notes": ["The bands, and so the gap, were made self-consistent with spin–orbit coupling, with no atom moved.", "The crystal has an inversion, which with time reversal keeps every level twofold, so no band's spins are split.", "Coordinates of k are in the reciprocal axes of the conventional cell.", "The remaining notes are on the crystal's structure and ground state.", "The gap in r²SCAN+rVV10 is typically 20 to 30% too narrow, by our tests."], "values": {"r²SCAN_gap_without_the_coupling_eV": 1.25, "r²SCAN_gap_with_the_coupling_eV": 1.24, "valence_top_at": "near k = (0.69, 0, 0)", "conduction_bottom_at": "near k = (0.15, 0.6, 1)", "valence_spin_splitting_meV": 0, "valence_spin_splitting_coefficient_α_eV_Å": 0, "conduction_spin_splitting_meV": 0, "conduction_spin_splitting_coefficient_α_eV_Å": 0}, "structure": {"cell": {"a": 5.914, "b": 10.462, "c": 14.082}, "sites": [["Cs", "8i", 0, 0, 0.3363], ["Ni", "8e", 0.25, 0.25, 0], ["Pd", "4a", 0, 0, 0], ["S", "16m", 0, 0.1768, 0.103]], "relaxed_in": "r²SCAN+rVV10", "starting_structure": "a calculated one from the Open Quantum Materials Database"}, "ground_state": {"method": "r²SCAN+rVV10", "program": "dft", "energy_above_hull_meV_per_atom": 4, "magnetic_order": "none"}, "notes_on_the_results": {"notes": ["Without the coupling, neither edge is a threefold level that lies clear of the other bands, so no split-off energy is given."]}, "run_times": {"this_property": ["r²SCAN single point, 2 runs (9 atoms): 5 s (48 k-points) and 10 s (240 k-points) on 4 vCPUs (Intel Xeon).", "r²SCAN single point with band energies, 3 runs (9 atoms, 48 k-points): from 6 s (bands at 10 k-points) to 10 s (bands at 60 k-points) on 4 vCPUs (Intel Xeon), summing to 23 s.", "r²SCAN+SOC single point with band energies (9 atoms, 48 k-points, with a search for the band edges over many further k-points): 11 s on 16 vCPUs (Intel Xeon).", "Together these used 5.5 vCPU-minutes."]}}